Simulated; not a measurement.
{"formula": "LaSnOTe2", "space_group": "P4/nmm", "property": "optical response and colour of a metal", "method": {"name": "r²SCAN+rVV10", "program": "dft", "known_error": "In our tests on 21 metals, its reflectance near 633 nm missed the measured one by 4 percentage points in the median, but by 19 to 28 in copper, TiN and AuAl₂, and in an earlier test by 38 in VN."}, "notes": ["The spectrum is that of independent particles, without local fields or spin–orbit coupling. The free electrons' damping isn't calculated, but taken as 0.1 eV. The transitions between bands are smeared by 0.1 eV, and their lifetimes, which would smooth peaks and dips, are left out.", "A reflectance is a flat surface's at normal incidence, and the colour is that of its mirror reflection in daylight. They and ε are means over polarisations. The film is free-standing and has that mean ε, and the sunlight is AM1.5G. The sphere is far smaller than the wavelength, and a value for a range is a mean over photon energy. The dip is the lowest clear local minimum from 390 to 750 nm, and its place is only rough.", "Local fields would change ε most for light polarised perpendicular to its layers. r²SCAN+rVV10 misplaces the f levels of La, so the transitions from or to them are unreliable.", "The lowest plasmon is taken as the first energy at which ε₁ rises through zero with an ε₂ under 2, or under 5 if that zero is sharp. The strongest peak of energy loss can lie far higher. Over 8 eV ε₁ often grazes zero, so the plasmon can be many eV wide, and another zero could have counted. Its energy hasn't been tested against measurement."], "values": {"unscreened_plasma_energy_of_free_electrons_eV": 3.67, "least_unscreened_plasma_energy_over_polarisations_eV": 0.17, "polarisation_of_plasmon_and_onset": "across c", "lowest_plasmon_eV": 14.36, "interband_onset_eV": null, "reflectance_percent": {"450 nm": 28, "550 nm": 41, "633 nm": 31, "650 nm": 30}, "permittivity_at_633_nm": {"ε1": 9.6, "ε2": 5.3}, "dip_in_reflectance": {"wavelength_nm": 450, "reflectance_percent": 28}, "interband_ε2": {"0.5 eV": 1.7, "0.75 eV": 1.9, "1 eV": 5.6, "1.25 eV": 4.7, "1.5 eV": 3.0, "2 eV": 5.7, "3 eV": 6.2, "5 eV": 8.4}, "colour_CIELAB": {"L*": 68, "a*": -13, "b*": 11, "C*": 17}, "sunlight_absorbed_by_an_opaque_piece_percent": 62, "daylight_through_a_10_nm_film_percent": 42, "width_of_hyperbolic_range_eV": 0.65, "absorption_of_a_small_sphere_in_water_um2_per_um3": {"400 to 700 nm": 13, "700 to 1350 nm": 11}, "mean_interband_ε2_from_800_to_2500_nm": 3.5}, "structure": {"origin_choice": 2, "cell": {"a": 4.152, "c": 16.263}, "sites": [["La", "2c", 0.25, 0.25, 0.0736], ["Sn", "2c", 0.25, 0.25, 0.6464], ["O", "2a", 0.75, 0.25, 0], ["Te", "2c", 0.25, 0.25, 0.4028], ["Te", "2c", 0.25, 0.25, 0.8154]], "relaxed_in": "r²SCAN+rVV10", "starting_structure": "a calculated one from the Alexandria database"}, "ground_state": {"method": "r²SCAN+rVV10", "program": "dft", "energy_above_hull_meV_per_atom": 41, "magnetic_order": "none"}, "notes_on_the_results": {"notes": ["The free electrons' plasma energy is 3.67 eV (4.5 across c and 0.2 along c). The plasmon is given for light polarised across c, where the crystal conducts best. That polarisation's ε₁ first rises through zero at 1.45 eV, but with an ε₂ of 4.8 that is too damped to count as a plasmon. With such a loss a zero counts only if its width is under a fifth of its energy, and this one's width is 0.53 eV. The lowest zero that is sharp, or has little loss, is the plasmon at 14.36 eV.", "Up to 8 eV, the mean ε₂ of the transitions between bands has local peaks of 5.7 at 1.1 eV, 12 at 2.3 eV and 10 at 3.8 eV. For light polarised across c, the ε₂ of the transitions between bands is already over 1 at 0.3 eV, the lowest energy that is looked at, so no onset is given. A clear window, in which it stays under 1 just above the plasmon, is looked for only where the plasmon lies under 5 eV.", "At 633 nm, depending on the polarisation, it reflects 33% across c and 29% along c, a contrast of 4 points.", "Between 0.5 and 5 eV, a small sphere of it in water absorbs with its most prominent peak at 1.36 eV, where its cross-section for each volume is 16 μm² per μm³ and ε is −1.5 + 5.5i for the polarisation that absorbs most. By 5 eV that cross-section has risen further, to 56. The sphere's plasmon needs ε₁ near −3.5 and a small ε₂.", "From 0.3 eV, the lowest energy that is looked at, to 0.95 eV the crystal is hyperbolic: ε₁ is negative for one polarisation and positive for another, and in both larger in size than ε₂. The loss matters least at 0.58 eV, where ε is −46 + 12i across c and 9.8 + 0.54i along c. Its upper end is set by the negative ε₁, and just beyond it ε is −7.7 + 8.2i across c.", "The remaining notes are on the crystal's structure and ground state.", "Spin–orbit coupling takes the ground state's density of states at the Fermi level from 0.19 to 0.23 per eV per atom."]}, "run_times": {"this_property": ["r²SCAN+rVV10 single point with independent-particle optics (10 atoms, 256 k-points, 128-point k-mesh for the optics, 165 bands, k·p interpolation between the k-points): 2.2 min on 4 vCPUs (AMD EPYC)."]}}